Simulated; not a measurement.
{"formula": "La2ZrTe5", "space_group": "Pnma", "property": "spin–orbit splittings at the band edges", "method": {"name": "r²SCAN with spin–orbit coupling", "program": "dft", "known_error": "In our tests on 11 semiconductors with no atom heavier than tellurium, r²SCAN's split-off energies were typically 5% under the measured ones (in Carrier and Wei, arXiv:cond-mat/0403409), while its gaps are usually too narrow, and its spin splittings have had only one test against measurement (Sakano et al., arXiv:1205.3005)."}, "notes": ["The bands, and so the gap, were made self-consistent with spin–orbit coupling, with no atom moved.", "The crystal has an inversion, which with time reversal keeps every level twofold, so no band's spins are split.", "The remaining notes are on the crystal's structure and ground state.", "Without spin–orbit coupling, a narrow gap in r²SCAN+rVV10 of a compound of Sb, Te, Hg or Tl can be too wide as well as too narrow.", "With spin–orbit coupling a gap in r²SCAN+rVV10 is usually too narrow, so it needn't be nearer the real one than the gap without."], "caution": "Some of these results are doubtful; see the notes after them.", "values": {"r²SCAN_gap_without_the_coupling_eV": 0.62, "r²SCAN_gap_with_the_coupling_eV": 0.44, "valence_top_at": "Γ", "conduction_bottom_at": "Γ", "valence_spin_splitting_meV": 0, "valence_spin_splitting_coefficient_α_eV_Å": 0, "conduction_spin_splitting_meV": 0, "conduction_spin_splitting_coefficient_α_eV_Å": 0}, "structure": {"cell": {"a": 12.995, "b": 9.121, "c": 8.312}, "sites": [["La", "8d", 0.1748, 0.0032, 0.0485], ["Zr", "4c", 0.4916, 0.25, 0.0789], ["Te", "4c", 0.2096, 0.25, 0.3327], ["Te", "4c", 0.3134, 0.25, 0.8494], ["Te", "4c", 0.4941, 0.25, 0.4462], ["Te", "8d", 0.0788, 0.0388, 0.6727]], "relaxed_in": "r²SCAN+rVV10", "starting_structure": "a guess, made by putting other elements into another crystal's structure, and relaxing or resizing it with learned potentials"}, "ground_state": {"method": "r²SCAN+rVV10", "program": "dft", "energy_above_hull_meV_per_atom": 0, "magnetic_order": "none"}, "notes_on_the_results": {"notes": ["Without the coupling, the valence edge at Γ has three levels within 411 meV. With it, the second pair of levels there lies 252 meV lower than the first, and the third 821 meV lower. The closest fit to one threefold level has a split-off energy of 634 meV. That doesn't count as a value, since levels so far apart may be unrelated, and fit by chance.", "Without the coupling, the conduction edge isn't a threefold level that lies clear of the other bands, so it gets no split-off energy.", "The remaining notes are on the crystal's structure and ground state.", "The ground state's band edges weren't searched for again with spin–orbit coupling, so its gap with that may be too wide."]}, "run_times": {"this_property": ["r²SCAN single point (32 atoms, 12 k-points): 19 s on 4 vCPUs (AMD EPYC).", "r²SCAN single point (32 atoms, 36 k-points): 17 s on 16 vCPUs (AMD EPYC).", "r²SCAN single point with band energies, 2 runs (32 atoms, 24 k-points): 15 s (bands at 4 k-points) and 52 s (bands at 57 k-points) on 16 vCPUs (AMD EPYC).", "r²SCAN+SOC single point with band energies (32 atoms, 24 k-points, with a search for the band edges over many further k-points): 85 s on 16 vCPUs (AMD EPYC).", "Together these used 46 vCPU-minutes."]}}